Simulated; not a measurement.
{"formula": "Na2B4O7", "space_group": "P-1", "property": "a calculation that gave no result", "of": "the formation energy and the cohesive energy", "method": {"name": "the RPA on formation and cohesion, starting from the crystal as relaxed in r²SCAN", "program": "Our DFT code for the ground state", "in_general": "Exact exchange plus correlation in the random-phase approximation (RPA), on r²SCAN's orbitals, for the relaxed crystal, its elements and most free atoms, without vibrations. It takes metals and magnets. In our tests it missed 41 measured formation enthalpies by 0.05 eV per atom on average, and r²SCAN by 0.07. Twelve light insulators' cohesive energies were 0.1 to 0.4 eV per atom below the measurements in Goldzak et al. (2022). VASP gives the exchange and correlation energies. In a second check, our DFT code repeats them for the crystal and most elements, but no free atom. Our own scripts combine and extrapolate runs with several cutoffs, k-meshes, boxes and frozen cores."}, "notes": ["Its times may leave out other runs that it had begun."], "structure": {"cell": {"a": 6.517, "b": 8.614, "c": 10.451, "alpha": 93.11, "beta": 94.79, "gamma": 90.56}, "sites": [["Na", "2i", 0.0294, 0.0397, 0.2694], ["Na", "2i", 0.0557, 0.5807, 0.6434], ["Na", "2i", 0.3261, 0.1598, 0.4818], ["Na", "2i", 0.3912, 0.372, 0.8867], ["B", "2i", 0.1108, 0.3213, 0.0777], ["B", "2i", 0.1539, 0.7408, 0.0912], ["B", "2i", 0.1708, 0.7785, 0.4753], ["B", "2i", 0.2488, 0.7403, 0.8679], ["B", "2i", 0.3435, 0.5555, 0.3681], ["B", "2i", 0.3815, 0.8145, 0.2995], ["B", "2i", 0.4304, 0.3228, 0.2304], ["B", "2i", 0.4483, 0.9481, 0.7804], ["O", "2i", 0.0244, 0.8204, 0.5475], ["O", "2i", 0.025, 0.7082, 0.8352], ["O", "2i", 0.0506, 0.3031, 0.9465], ["O", "2i", 0.1895, 0.8047, 0.2125], ["O", "2i", 0.1944, 0.6133, 0.4453], ["O", "2i", 0.2829, 0.9037, 0.8416], ["O", "2i", 0.3007, 0.7206, 0.0073], ["O", "2i", 0.3079, 0.3661, 0.1111], ["O", "2i", 0.3143, 0.8754, 0.4247], ["O", "2i", 0.351, 0.3995, 0.3469], ["O", "2i", 0.3583, 0.6364, 0.7854], ["O", "2i", 0.4004, 0.154, 0.25], ["O", "2i", 0.4524, 0.098, 0.7441], ["O", "2i", 0.4653, 0.6567, 0.3126]], "relaxed_in": "r²SCAN", "starting_structure": "a measured one from the Crystallography Open Database"}, "notes_on_the_results": {"notes": ["The calculation failed on Na₂B₄O₇ in P-1. On the k-mesh that its cell needs, one of the RPA's runs could outlast the 20 hours on 32 vCPUs that a run is given here."]}}